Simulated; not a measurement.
{"formula": "NiPdPtZn", "space_group": "I-4m2", "property": "magnetic ground state among collinear orders", "method": {"name": "r²SCAN", "program": "dft", "known_error": "On metals of V to Ni other than oxides and halides in our tests, it told rightly whether a magnet has a net moment or is an antiferromagnet in 82 of 96, made strong magnets' net moments 14% too large on average, and gave moments to 13 of 22 that have no magnetic order. Its competing phases and elements may have used any of our builds. Put on one zero, their energies agreed within 0.13 meV per atom in nine of ten, but about one magnetic run in fifty ended in another state."}, "notes": ["The moments are spins alone, and a site's is that within a sphere whose radius is about 0.4 of its atom's shortest bond.", "The values with spin–orbit coupling rest on a further run, with no atom moved and the spins started along c. All the others leave it out.", "Moments that are too large can reverse the polarisation's sign, as they do in iron.", "In our tests r²SCAN made most magnetic metals' net moments too large, a few by over half. A weak moment can be several times too large, and even a large one may not be real."], "caution": "Some of these results are doubtful; see the notes after them.", "values": {"magnetic_order": "ferromagnetic", "kind_of_order_is_decided_in_this_method": true, "net_moment_μB_per_formula_unit": 1.3, "magnetisation_T": 0.28, "site_moments_μB": {"Ni": 0.99, "Pd": 0.18, "Pt": 0.21}, "spin_polarisation_at_fermi_level_percent": -69, "with_spin_orbit": {"sizes_of_spin_moments_μB": {"Ni": 0.97, "Pd": 0.17, "Pt": 0.21}, "net_spin_moment_μB_per_formula_unit": 1.26}, "without_it_on_the_same_k_points": {"sizes_of_spin_moments_μB": {"Ni": 0.99, "Pd": 0.18, "Pt": 0.21}, "net_spin_moment_μB_per_formula_unit": 1.28}, "list_of_orders": [{"order": "parallel spins", "energy_meV_per_magnetic_atom": 0}, {"order": "spins opposed in all of the Ni–Ni pairs at 3.95 Å, half at 4.45 Å and all at 6.93 Å", "energy_meV_per_magnetic_atom": 16.4}, {"order": "spins opposed in none of the Ni–Ni pairs at 3.95 Å, half at 4.45 Å and all at 6.93 Å", "energy_meV_per_magnetic_atom": 20}, {"order": "spins opposed in all of the Ni–Ni pairs at 3.95 Å, half at 4.45 Å and none at 6.93 Å", "energy_meV_per_magnetic_atom": 21}]}, "structure": {"cell": {"a": 3.954, "c": 6.93}, "sites": [["Ni", "2a", 0, 0, 0], ["Pd", "2c", 0, 0.5, 0.25], ["Pt", "2d", 0, 0.5, 0.75], ["Zn", "2b", 0, 0, 0.5]], "relaxed_in": "r²SCAN", "starting_structure": "a calculated one from the Alexandria database"}, "ground_state": {"method": "r²SCAN", "program": "dft", "energy_above_hull_meV_per_atom": 41}, "notes_on_the_results": {"notes": ["By their coarse meshes of k-points, the list's energies can be several meV off.", "The polarisation is averaged over about 0.1 eV, and is negative since it favours the minority spin.", "This is the lowest state found from ten collinear starts. The list's distances and energies, per Ni, are from rougher runs with fewer k-points, on the structure relaxed from parallel spins. With the two compared states relaxed and with the full k-points, the best other state of short period (spins opposed in all of the pairs at 3.95 Å, half at 4.45 Å and none at 6.93 Å) lies 19.7 meV per Ni higher. An order that turns over less often, as with two layers up and two down, or unevenly, as with one spin in four, lies closer to parallel spins, at +16.4 meV per Ni in the rougher runs, but isn't counted as the best other state. The list leaves out further states, from +36 up."]}}